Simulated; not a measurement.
{"formula": "YCu3P2", "space_group": "C2/m", "property": "optical response and colour of a metal", "method": {"name": "r²SCAN", "program": "dft", "known_error": "In our tests on 21 metals, its reflectance near 633 nm missed the measured one by 4 percentage points in the median, but by 19 to 28 in copper, TiN and AuAl₂, and in an earlier test by 38 in VN."}, "notes": ["The spectrum is that of independent particles, without local fields or spin–orbit coupling. The free electrons' damping isn't calculated, but taken as 0.1 eV. The transitions between bands are smeared by 0.1 eV, and their lifetimes, which would smooth peaks and dips, are left out.", "A reflectance is a flat surface's at normal incidence, and the colour is that of its mirror reflection in daylight. They and ε are means over polarisations. The film is free-standing and has that mean ε, and the sunlight is AM1.5G. The sphere is far smaller than the wavelength, and a value for a range is a mean over photon energy.", "r²SCAN puts the filled d bands of Cu too high, so any transitions from them begin too low, in a true metal by some tenths of an eV.", "The lowest plasmon is taken as the first energy at which ε₁ rises through zero with an ε₂ under 2, or under 5 if that zero is sharp. The strongest peak of energy loss can lie far higher. Over 8 eV ε₁ often grazes zero, so the plasmon can be many eV wide, and another zero could have counted. Its energy hasn't been tested against measurement."], "structure": {"cell": {"a": 14.921, "b": 3.936, "c": 7.393, "beta": 120.34}, "sites": [["Y", "4i", 0.1397, 0, 0.0234], ["Cu", "4i", 0.0756, 0, 0.3842], ["Cu", "4i", 0.3113, 0, 0.5856], ["Cu", "4i", 0.3964, 0, 0.3599], ["P", "4i", 0.2095, 0, 0.7284], ["P", "4i", 0.4941, 0, 0.7774]], "relaxed_in": "r²SCAN", "starting_structure": "a calculated one from the Alexandria database"}, "values": {"unscreened_plasma_energy_of_free_electrons_eV": 2.48, "least_unscreened_plasma_energy_over_polarisations_eV": 2.31, "polarisation_of_plasmon_and_onset": "in the direction in which the crystal conducts best", "lowest_plasmon_eV": 16.8, "interband_onset_eV": null, "reflectance_percent": {"450 nm": 43, "550 nm": 45, "633 nm": 48, "650 nm": 48}, "permittivity_at_633_nm": {"ε1": 7.8, "ε2": 18}, "interband_ε2": {"0.5 eV": 11, "0.75 eV": 13, "1 eV": 15, "1.25 eV": 17, "1.5 eV": 19, "2 eV": 18, "3 eV": 14, "5 eV": 8.0}, "colour_CIELAB": {"L*": 73, "a*": 2, "b*": 3, "C*": 3}, "sunlight_absorbed_by_an_opaque_piece_percent": 54, "daylight_through_a_10_nm_film_percent": 28, "width_of_hyperbolic_range_eV": 0.0, "absorption_of_a_small_sphere_in_water_um2_per_um3": {"400 to 700 nm": 13, "700 to 1350 nm": 4.1}, "mean_interband_ε2_from_800_to_2500_nm": 15}, "ground_state": {"method": "r²SCAN", "program": "dft", "energy_above_hull_meV_per_atom": 59, "magnetic_order": "none"}, "notes_on_the_results": {"notes": ["The free electrons' plasma energy is 2.48 eV (2.7 along b, 2.5 at 11° from c and 2.3 at 41° from a). The plasmon is given for light polarised in the direction in which the crystal conducts best. That polarisation's ε₁ first rises through zero at 0.52 eV, but with an ε₂ of 11 that is too damped to count as a plasmon. The lowest zero that is sharp, or has little loss, is the plasmon at 16.80 eV.", "Up to 8 eV, the mean ε₂ of the transitions between bands has a local peak of 19 at 1.6 eV. For light polarised in the direction in which the crystal conducts best, the ε₂ of the transitions between bands is already over 1 at 0.3 eV, the lowest energy that is looked at, so no onset is given. A clear window, in which it stays under 1 just above the plasmon, is looked for only where the plasmon lies under 5 eV.", "At 633 nm, depending on the polarisation, the reflectance runs from 46 to 50%, a contrast of 4 points.", "The absorption of a small sphere of it in water has no strong, clear peak between 0.5 and 5 eV, but rises to 56 μm² per μm³ by 5 eV. The sphere's plasmon needs ε₁ near −3.5 and a small ε₂.", "From 4.19 eV to 6.59 eV, ε₁ is negative for one polarisation and positive for another, and that is the widest of several such stretches. But to count as hyperbolic it has to be larger in size than ε₂ in both, and no such range is 0.05 eV wide. Within that stretch it comes nearest at 5.13 eV, where ε is −1.1 + 7.9i at 60° from c and 1.1 + 7.5i at 29° from a."]}, "run_times": {"this_property": ["r²SCAN single point with independent-particle optics (12 atoms, 384 k-points, 146 bands, k·p interpolation between the k-points): 88 s on 16 vCPUs (Intel Xeon)."]}}